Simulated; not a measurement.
{"formula": "Li4CaB10O16(OH)4", "space_group": "Pnc2", "property": "point defect", "of": {"defect": "La on Ca's site"}, "method": {"name": "r²SCAN supercell at one k-point, searched from several starting structures in PBEsol, corrected for its size, and set against HSE06's band edges", "program": "VASP 6.6.1, with our DFT code for the band edges and the permittivity, and pydefect 0.10.1 for the correction"}, "notes": ["Charges from +1 to −3 were calculated, in a supercell of 156 atoms whose images lie 12.1 Å apart. There, at one mean-value k-point, away from Γ, VASP relaxed 21 defect structures with PBEsol, and then, with r²SCAN, the best at each charge that the defect held. A relaxation stops, often at its first step in the second functional, once it is predicted to gain under 4 meV more in the first or 8 meV in the second, and that gain is counted. One that runs out of steps may have up to 50 meV left. The size correction (after Kumagai and Oba) uses a static permittivity of 6.5 to 8.6 by axis.", "This La has its usual valence at a charge of +1, so at −1 and −2 the last electrons may be trapped on the host's atoms beside it. Only the nearest neighbours are listed, so longer bonds may be left out.", "The remaining notes are on the crystal's structure and ground state.", "The gap in r²SCAN is typically 20 to 30% too narrow, by our tests."], "caution": "Some of these results are doubtful; see the notes after them.", "structure": {"cell": {"a": 8.284, "b": 8.793, "c": 9.335}, "sites": [["Li", "4c", 0.1767, 0.057, 0], ["Li", "4c", 0.3246, 0.5464, 0.1907], ["Ca", "2a", 0, 0, 0.372], ["H", "4c", 0.3194, 0.1211, 0.3649], ["H", "4c", 0.3147, 0.6475, 0.7686], ["B", "2a", 0, 0, 0.7206], ["B", "2b", 0.5, 0, 0.9676], ["B", "4c", 0.0714, 0.7484, 0.608], ["B", "4c", 0.1821, 0.225, 0.752], ["B", "4c", 0.3165, 0.7231, 0.4516], ["B", "4c", 0.4304, 0.2399, 0.0945], ["O", "4c", 0.0665, 0.1811, 0.1611], ["O", "4c", 0.0976, 0.5976, 0.1191], ["O", "4c", 0.1016, 0.0932, 0.8077], ["O", "4c", 0.1779, 0.6606, 0.5354], ["O", "4c", 0.2193, 0.1753, 0.3747], ["O", "4c", 0.2441, 0.6685, 0.8481], ["O", "4c", 0.3257, 0.1752, 0.6744], ["O", "4c", 0.3944, 0.0925, 0.0641], ["O", "4c", 0.399, 0.5996, 0.3815], ["O", "4c", 0.4277, 0.6935, 0.051]], "relaxed_in": "r²SCAN", "starting_structure": "a calculated one from the Materials Project"}, "values": {"stable_charges": null, "transition_levels": null, "formation_energy_with_fermi_level_at_valence_band_top_eV": null, "formation_energy_with_fermi_level_in_mid_gap_eV": null}, "ground_state": {"method": "r²SCAN", "program": "our DFT code", "energy_above_hull_meV_per_atom": 2, "magnetic_order": "none"}, "notes_on_the_results": {"notes": ["The band edges are HSE06's, by our DFT code, 6.9 eV apart. Aligned by the mean electrostatic potential, HSE06's valence-band top lies 0.86 eV below r²SCAN's, and its conduction-band bottom 0.39 eV above r²SCAN's, whose gap is 5.60 eV with the supercell's settings. Unless it is said below, a deep level stays put while those edges move, so its depth changes by that edge's shift.", "The defect's levels aren't settled, since at a charge of 0 and −3 a run didn't finish or didn't settle.", "The study goes on without counting those runs of the defect, so none of the numbers below is settled. As the Fermi level rises through the gap, the defect's charge goes from +1 to −1, then −2. (+1/−1) lies 4.37 eV above the valence-band top and 2.48 eV below the conduction-band bottom. It takes more than one electron at once (negative U), and there the charge 0 lies 1.05 eV higher. (−1/−2) lies 6.65 eV above the valence-band top and 0.21 eV below the conduction-band bottom. A missing state could only deepen the donor level.", "At a charge of +1, it has 8 O at 2.46 to 2.60 Å and 1 H at 3.03 Å, where Ca had 8 O at 2.38 to 2.59 Å and 2 H at 2.85 Å (of which 1 H is now 3.06 Å away). At a charge of −1, it has 7 O at 2.16 to 2.70 Å, where Ca had 8 O at 2.38 to 2.59 Å and 2 H at 2.85 Å (of which 2 H are now 3.23 to 4.36 Å away and 1 O is now 2.64 Å away), and one H atom has moved 1.9 Å away from the defect's site. At a charge of −2, with one unpaired electron and 74% of the atoms' spin on one B and one La, it has 8 O at 2.25 to 2.75 Å, where Ca had 8 O at 2.38 to 2.59 Å and 2 H at 2.85 Å (of which 2 H are now 3.25 to 4.45 Å away), and one H atom has moved 1.9 Å away from the defect's site.", "Formation energy, not settled: 1.28 eV with the Fermi level in mid-gap (−2.14 eV at the valence-band top and −0.46 eV at the conduction-band bottom), under the conditions of growth that favour the defect most, with chemical potentials, counted from the elements at 0 K, of −7.68 eV for La and −5.70 eV for Ca, in equilibrium with H₂ gas at 1000 K and 1 bar, solid CaB₃O₅(OH) from the Materials Project, solid Ca₂B₈O₁₃(OH)₂ from the Materials Project, solid CaB₃O₄(OH)₃ from the Materials Project and solid CaLa₂B₁₀O₁₉ from the Materials Project. Where the energy is below zero, the defect would form until it had moved the Fermi level. These energies put the crystal 2 meV per atom above its competing phases of other formulas, which is within the functional's error, so it is taken as level with them, which narrows the chemical potentials' range or fixes them.", "At a charge of −2 the defect can capture a hole from the valence-band top, which frees 6.65 eV. Its luminescence isn't settled, since its levels aren't, so these numbers are only for information. The atoms then move, by 3.1 amu^½ Å in mass-weighted distance, and give 2.47 eV to phonons, so the emission peaks at 4.17 eV. Of that relaxation, 0.47 eV is the correction for the cell's size, mostly for the ions' polarisation beyond it. The motion and its forces are only those within the cell. By the forces that set off that motion, the phonons' mean energy is 93 meV, and so the Huang–Rhys factor is 27. That makes the band 1.13 eV wide at half its height in the cold, and 1.16 eV at 300 K. The two states' parabolas cross 1.8 eV up, which is the classical barrier to capture without light. Any error in HSE06's gap passes into these energies.", "At a charge of 0 and −3 at least one starting structure didn't settle, or rearranged the whole cell, and is left out. Where La has a partly filled d or f shell, its levels are less sure, since r²SCAN misplaces such a shell. That near the conduction-band bottom, and at so high a charge, (−1/−2) may not lie in the gap at all, given the error of the correction for the cell's size."], "on_the_method": {"known_error": "Twenty donors' levels were 0.15 eV from measured ones on average, but the seven deeper than 0.1 eV were 0.4 off and the worst 1.4; formation energies were 0.5 eV off for Schottky and Frenkel pairs, nearly all in halides, and a like calculation of neutral oxygen vacancies was 0.8 eV off."}}, "run_times": {"this_property": ["Our DFT code, r²SCAN single point (78 atoms, 3×3×3 k-mesh): 28 s on 16 vCPUs (Intel Xeon).", "Our DFT code, HSE06 single point (78 atoms, 8 k-points): 5.0 min on 16 vCPUs (Intel Xeon).", "Our DFT code, r²SCAN single point with band energies (78 atoms, 36 k-points, bands at 4 k-points): 17 s on 16 vCPUs (AMD EPYC).", "Our DFT code, r²SCAN DFPT Γ-point phonons, permittivity and Born charges with their ground state (78 atoms, 3×3×3 k-mesh, further k-points of its own for the field's response): 13 min on 16 vCPUs (Intel Xeon).", "pydefect, finite-size charge corrections, 23 runs: 2 to 3 s each on 4 vCPUs (AMD EPYC), summing to 56 s.", "Its runs, timed or not, include those on the perfect crystal, and any on an element, but not those behind its hull of competing phases."]}}